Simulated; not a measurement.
{"formula": "TiTe2", "space_group": "P-3m1", "property": "relaxed structure and ground state", "method": {"name": "MS2", "program": "VASP 6.6.1", "in_general": "The crystal is relaxed with density functional theory in VASP, a plane-wave PAW code, using MS2, a meta-GGA functional, with spin. DFT starts from a learned potential's guess (PET-MAD or PET-OMat) where that lies near the starting structure, and from the starting structure too where the guess goes far. A few collinear magnetic orders are tried wherever a moment survives, and the relaxation keeps the starting symmetry unless such an order lowers it. All this is at 0 K, for perfectly ordered crystals, without zero-point energy, spin–orbit coupling, a Hubbard U or long-range dispersion forces. VASP gives the energies, forces and stresses, and our own optimiser moves the atoms and the cell, with the stress corrected for the finite cutoff. In our tests, runs on one structure settled in states up to 0.17 eV per atom apart, and volumes were up to 8% too small."}, "structure": {"cell": {"a": 3.732, "c": 6.626}, "sites": [["Ti", "1a", 0, 0, 0], ["Te", "2d", "1/3", "2/3", 0.2594]], "relaxed_in": "MS2", "starting_structure": "a measured one from the Crystallography Open Database", "before_relaxation": {"space_group": "P-3m1", "cell": {"a": 3.777, "c": 6.498}, "sites": [["Ti", "1a", 0, 0, 0], ["Te", "2d", "1/3", "2/3", 0.2628]]}}, "values": {"volume_Å3_per_atom": 26.64, "density_g_per_cm3": 6.3, "formation_energy_eV_per_atom": -0.75, "band_gap_eV": 0.0, "magnetic_order": "none"}, "measured": ["Measured at an unlisted temperature: a = 3.777 Å and c = 6.498 Å (Arnaud and Chevreton, Journal of Solid State Chemistry, 1981; COD 1008063). The relaxed volume is 0.5% smaller. In the measured cell, the relaxed fractional coordinates put every atom within 0.03 Å of its measured place."], "notes_on_the_results": {"notes": ["Relaxed TiTe₂: space group P-3m1, 3 atoms in the primitive cell, 26.64 Å³ per atom, 6.30 g/cm³", "Neighbours: Ti has 6 Te at 2.76 Å [TiTe₆ octahedron, angles 85 to 95°]. Te has 3 Ti at 2.76 Å. The shortest Ti–Ti distance is 3.73 Å.", "The strongest bonds, judged by their lengths, form layers, and the shortest contact between those is Te–Te at 3.85 Å.", "Formation energy: −0.750 eV per atom, from hcp Ti (space group P6_3/mmc) and trigonal Te (space group P3_121).", "Magnetism: no moments. No lower state came from starting with parallel spins.", "Band gap (MS2): none, so it is a metal. The density of states at the Fermi level, averaged over about 0.1 eV, is 0.45 per eV per atom."]}, "run_times": {"this_calculation": ["VASP, MS2 single point, 3 runs (3 atoms, light settings): from 44 s (375 k-points) to 73 s (375 k-points, spin-polarised) on 4 vCPUs (AMD EPYC), summing to 2.8 min.", "The learned potential PET-OMat, finite-difference Hessian to precondition DFT's relaxation, 2 runs (3 atoms): 12 to 13 s each on 4 vCPUs (AMD EPYC).", "VASP, MS2 relaxation (3 atoms, 288 k-points, 6 steps): 4.3 min on 4 vCPUs (AMD EPYC).", "VASP, MS2 relaxation (3 atoms, 1,568 k-points, 3 steps): 2.4 min on 16 vCPUs (AMD EPYC).", "VASP, MS2 single point with band energies (3 atoms, 648 k-points, bands at 161 k-points): 2.6 min on 4 vCPUs (Intel Xeon).", "Together these used 79 vCPU-minutes."]}}